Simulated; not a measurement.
{"formula": "CaCeAs2", "space_group": "R-3m", "property": "spin–orbit splittings at the band edges", "method": {"name": "r²SCAN with spin–orbit coupling", "program": "dft", "known_error": "In our tests on 11 semiconductors with no atom heavier than tellurium, r²SCAN's split-off energies were typically 5% under the measured ones (in Carrier and Wei, arXiv:cond-mat/0403409), while its gaps are usually too narrow, and its spin splittings have had only one test against measurement (Sakano et al., arXiv:1205.3005)."}, "notes": ["The bands, and so the gap, were made self-consistent with spin–orbit coupling, with no atom moved.", "The crystal has an inversion, which with time reversal keeps every level twofold, so no band's spins are split.", "Coordinates of k are in the reciprocal axes of the conventional cell.", "The remaining notes are on the crystal's structure and ground state.", "r²SCAN leaves the 4f electron of trivalent Ce at the Fermi level, which can make an insulator a metal. A partly filled 4f shell has several states in r²SCAN, and a calculation can end in one that is up to 0.1 eV per atom above the lowest."], "caution": "The crystal's structure or ground state is in some doubt; see the notes after the results.", "structure": {"cell": {"a": 4.23, "c": 20.334}, "sites": [["Ca", "3a", 0, 0, 0], ["Ce", "3b", 0, 0, 0.5], ["As", "6c", 0, 0, 0.2449]], "relaxed_in": "r²SCAN+rVV10", "starting_structure": "a calculated one from the Alexandria database"}, "values": {"r²SCAN_gap_without_the_coupling_eV": 0.72, "r²SCAN_gap_with_the_coupling_eV": 0.66, "valence_top_at": "Γ", "conduction_bottom_at": "zone-boundary point k = (0, 0, 1.5)", "valence_spin_splitting_meV": 0, "valence_spin_splitting_coefficient_α_eV_Å": 0, "conduction_spin_splitting_meV": 0, "conduction_spin_splitting_coefficient_α_eV_Å": 0}, "ground_state": {"method": "r²SCAN+rVV10", "program": "dft", "energy_above_hull_meV_per_atom": 0, "magnetic_order": "none"}, "notes_on_the_results": {"notes": ["Without the coupling, the valence edge at Γ has three levels within 91 meV. With it, the second pair of levels there lies 27 meV lower than the first, and the third 114 meV lower. The closest fit to one threefold level has a split-off energy of 49 meV. That doesn't count as a value, since unrelated levels can fit so small an energy by chance.", "Without the coupling, the conduction edge isn't a threefold level that lies clear of the other bands, so it gets no split-off energy.", "The remaining notes are on the crystal's structure and ground state.", "At its size, the gap in r²SCAN+rVV10 is typically 20 to 40% too narrow, by our tests, and can be under half the real one.", "Its Ce comes out tetravalent, with no moment, which is doubtful in a compound without N, O, F or Cl: in our tests Ce was trivalent in all 30 such compounds that had a gap and a measured structure, though most of their formulas ask for that. So the real crystal, if it exists, may have moments on Ce, and then a narrower gap or none, whatever the method's usual error."]}, "run_times": {"this_property": ["r²SCAN single point, 2 runs (4 atoms): 4 s (108 k-points) and 5 s (392 k-points) on 4 vCPUs (AMD EPYC).", "r²SCAN single point with band energies, 2 runs (4 atoms, 242 k-points): 4 s (bands at 18 k-points) and 14 s (bands at 150 k-points) on 4 vCPUs (AMD EPYC).", "r²SCAN+SOC single point with band energies (4 atoms, 196 k-points, with a search for the band edges over many further k-points): 10 s on 16 vCPUs (AMD EPYC).", "Together these used 4.5 vCPU-minutes."]}}